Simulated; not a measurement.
{"material": "amorphous Ge₃₉Se₅₃S₈", "family": "infrared chalcogenide glasses", "design": {"base": "Se", "second": "Ge", "second_percent": 39, "third": "S", "third_percent": 8, "fourth": null, "fourth_percent": 0}, "nominal_atomic_percent": {"Ge": 39.0, "S": 8.0, "Se": 53.0}, "method": "One cell of this glass, which learned potentials quenched from the melt and DFT then relaxed. One cell's values scatter about the glass's. The melts were cooled under a load, which was chosen to bring six trial glasses near their measured densities. So fast a quench leaves more disorder than a real glass has, and the composition may really crystallise or unmix. VASP then calculated the cells in r²SCAN+rVV10 at one k-point, without spin. A learned potential proposes how the ions follow a strain or a field, and directions in which it slides are pinned. That can leave one cell's modulus a fifth too high. The moduli are Voigt's averages, an upper bound. Neighbours are counted within 0.4 Å of the sum of their covalent radii but not across four-membered rings, and their means are over the atoms. The mean bond length averages each kind of bond's median. The formation energy is from the elements' crystals and molecules, with no correction. The electrons' responses are plain r²SCAN's. The spectrum is of independent electrons on a finer mesh, with the empty bands raised by HSE06's shift. Tauc's line is fitted where α is 100,000 to 400,000 per cm. The index is at 1550 nm, from that spectrum alone. The index leaves out the defects' absorption, below the Tauc gap or under 0.25 eV in r²SCAN. A nearly gapless cell's index can be a fifth from the others'.", "check_against_measurements": {"summary": "Against measurements on chalcogenide films and glasses, this method's mean error, and its root-mean-square error in a change, were: density 3% low and 4% (32 cases, and 1 with no value); Young's modulus 14% low and 20% (32 cases); index 7% high and 11% (18 cases); dielectric constant κ 4% high and 24% (8 cases, and 2 with no value); Tauc gap 22% low and 29% (27 cases). Over amorphous materials of all sorts, they were 1% high and 2% for 50 bond lengths, and 1% high and 13% for 53 coordination numbers. Between like materials the Tauc gap did no better than predicting no change. There were too few cases to judge dielectric constant κ. No formation energy or thermal conductivity was compared.", "properties": {"density": {"bar": "met", "least_change_taken_as_resolved": "10%"}, "Young's modulus": {"bar": "missed, with an error in a change of 20%, against a bar of 13% and 44% for predicting no change", "least_change_taken_as_resolved": "22%"}, "refractive index": {"bar": "missed, with an error in a change of 11%, against a bar of 3.5% and 22% for predicting no change", "least_change_taken_as_resolved": "13%"}, "mean bond length": {"bar": "missed, with an error in a change of 2.7% among films, against a bar of 2% and 22% for predicting no change", "least_change_taken_as_resolved": "4%"}, "mean coordination number": {"bar": "missed, with an error in a change of 13% (15% among films), against a bar of 10% and 69% for predicting no change", "least_change_taken_as_resolved": "17%"}}, "failed": {"Tauc gap, between like materials": "an error in a change of 29%, against a bar of 9% and 24% for predicting no change"}}, "atoms_in_the_cell": {"Ge": 39, "S": 8, "Se": 53}, "density_g_per_cm3": 4.259, "youngs_modulus_gpa": 22.739, "mean_coordination": 2.78, "mean_bond_length_angstrom": 2.389, "formation_energy_ev_per_atom": -0.194, "static_dielectric_constant": 13.749, "refractive_index": 2.734, "tauc_gap_ev": 1.329, "bulk_modulus_gpa": 15.729, "shear_modulus_gpa": 9.03, "electronic_dielectric_constant": 7.151, "hse06_gap_between_levels_at_gamma_ev": 1.288, "failures": [], "structure_from_the_learned_potential": {"cubic_cell_side_angstrom": 14.028, "positions_angstrom": {"Ge": [[6.895, 12.092, 13.631], [0.381, 11.388, 9.269], [12.605, 3.8, 11.711], [4.231, 6.317, 11.128], [1.208, 8.786, 7.144], [7.958, 8.383, 3.198], [9.243, 8.837, 6.407], [6.988, 0.342, 12.642], [4.516, 4.598, 13.891], [9.714, 9.528, 9.784], [13.945, 0.05, 1.79], [1.09, 10.487, 12.655], [10.036, 6.316, 1.414], [5.565, 4.535, 4.785], [3.145, 1.953, 4.967], [10.506, 3.559, 5.668], [9.977, 1.354, 10.784], [8.667, 2.46, 7.251], [10.495, 4.772, 3.361], [7.491, 11.427, 7.992], [6.01, 9.755, 10.776], [12.933, 2.944, 3.368], [0.961, 0.547, 12.355], [13.451, 6.774, 1.832], [3.67, 4.004, 7.769], [0.948, 9.568, 3.824], [10.716, 4.542, 8.833], [9.916, 13.709, 1.024], [4.143, 0.327, 0.608], [6.783, 1.019, 2.497], [1.922, 3.286, 10.783], [3.283, 6.688, 5.057], [1.822, 0.925, 8.121], [2.162, 11.993, 6.164], [11.848, 11.826, 11.661], [13.839, 3.499, 13.97], [8.575, 11.882, 4.607], [2.178, 7.903, 13.943], [6.577, 5.302, 1.27]], "S": [[12.169, 2.036, 5.207], [8.032, 1.321, 0.416], [9.52, 11.549, 8.896], [0.252, 12.365, 7.242], [1.962, 2.735, 12.959], [10.499, 2.987, 12.144], [12.77, 12.769, 9.902], [13.718, 9.19, 5.583]], "Se": [[4.447, 8.226, 9.718], [3.62, 13.793, 6.646], [11.157, 2.967, 1.815], [6.906, 10.449, 3.68], [11.389, 9.536, 11.466], [5.826, 11.815, 9.606], [3.658, 2.145, 9.569], [13.311, 9.11, 2.174], [0.987, 2.147, 2.707], [4.692, 0.817, 12.406], [11.861, 5.76, 10.51], [4.389, 7.222, 13.35], [1.559, 6.02, 1.197], [12.969, 1.122, 13.71], [13.858, 2.522, 9.983], [0.732, 8.203, 12.118], [7.602, 1.38, 10.595], [5.489, 6.59, 5.962], [2.189, 11.611, 10.83], [9.447, 13.765, 3.528], [1.994, 13.37, 0.439], [9.981, 13.251, 11.964], [7.347, 4.037, 3.261], [8.821, 7.005, 4.981], [6.046, 7.464, 2.191], [3.426, 4.678, 3.714], [5.609, 12.72, 1.592], [4.536, 2.192, 1.898], [13.246, 11.66, 13.569], [3.188, 10.099, 7.129], [11.978, 6.389, 0.05], [3.098, 8.568, 3.613], [10.918, 1.997, 8.636], [2.022, 5.625, 10.462], [5.729, 4.602, 11.612], [8.396, 4.574, 8.562], [8.025, 8.629, 11.185], [8.544, 5.316, 13.95], [9.754, 8.625, 1.717], [5.292, 10.495, 12.925], [10.546, 8.002, 8.174], [10.415, 10.599, 5.335], [8.971, 11.453, 0.409], [7.066, 9.259, 7.238], [13.881, 9.083, 9.058], [5.414, 2.69, 6.277], [7.417, 13.083, 6.343], [11.839, 5.163, 6.875], [12.984, 5.462, 3.819], [2.422, 10.173, 0.587], [1.598, 2.997, 6.638], [1.656, 11.875, 3.84], [1.709, 6.488, 6.822]]}}, "structure_relaxed_by_dft": {"cubic_cell_side_angstrom": 14.155, "positions_angstrom": {"Ge": [[6.901, 12.172, 13.661], [0.331, 11.661, 9.116], [12.779, 3.845, 11.745], [4.242, 6.355, 11.363], [1.104, 8.854, 7.186], [7.931, 8.413, 3.37], [9.296, 8.864, 6.551], [7.031, 0.31, 12.681], [4.465, 4.632, 14.119], [9.85, 9.673, 9.95], [14.003, 0.224, 1.783], [1.908, 11.01, 12.662], [10.074, 6.429, 1.453], [5.469, 4.467, 4.934], [3.218, 1.474, 5.102], [10.615, 3.683, 5.657], [10.059, 1.436, 10.889], [8.813, 2.552, 7.272], [10.611, 4.922, 3.387], [7.545, 11.47, 8.11], [6.078, 9.758, 10.903], [13.05, 3.125, 3.32], [0.81, 0.177, 12.608], [13.584, 6.942, 1.75], [3.37, 3.779, 7.634], [1.088, 9.63, 3.756], [10.821, 4.608, 8.87], [9.929, 13.759, 0.98], [4.163, 0.385, 0.526], [6.851, 0.976, 2.436], [1.957, 3.329, 10.925], [3.216, 6.695, 5.354], [1.851, 0.616, 8.372], [2.172, 12.023, 6.16], [12.074, 12.08, 11.656], [14.064, 3.598, 13.997], [8.616, 11.913, 4.703], [2.28, 8.202, 14.123], [6.559, 5.317, 1.441]], "S": [[12.277, 2.177, 5.155], [8.088, 1.27, 0.345], [9.599, 11.642, 8.963], [0.19, 12.552, 7.028], [2.008, 2.803, 13.084], [10.639, 3.099, 12.203], [12.769, 12.971, 9.762], [13.884, 9.231, 5.487]], "Se": [[4.603, 8.167, 9.837], [3.738, 13.691, 6.85], [11.241, 3.139, 1.805], [6.914, 10.516, 3.79], [11.588, 9.771, 11.581], [5.884, 11.832, 9.744], [3.638, 2.167, 9.618], [13.49, 9.26, 2.139], [0.97, 2.285, 2.686], [4.7, 0.771, 12.427], [12.05, 5.8, 10.512], [4.468, 7.288, 13.55], [1.503, 6.166, 0.983], [13.048, 1.268, 13.829], [14.032, 2.594, 10.032], [1.149, 8.706, 12.142], [7.674, 1.509, 10.717], [5.454, 6.425, 6.255], [2.252, 12.13, 10.319], [9.508, 13.736, 3.536], [2.027, 13.527, 0.663], [10.119, 13.44, 12.017], [7.312, 4.035, 3.451], [8.845, 7.019, 5.132], [6.024, 7.463, 2.389], [3.308, 4.67, 3.971], [5.612, 12.857, 1.504], [4.671, 2.239, 1.826], [13.717, 12.048, 13.348], [3.125, 10.089, 7.111], [11.986, 6.623, 0.046], [3.092, 8.388, 3.634], [11.006, 2.066, 8.708], [2.043, 5.695, 10.648], [5.663, 4.55, 11.841], [8.479, 4.611, 8.61], [8.188, 8.845, 11.426], [8.538, 5.314, 0.079], [9.713, 8.704, 1.862], [5.322, 10.479, 13.068], [10.595, 8.065, 8.348], [10.454, 10.611, 5.428], [8.991, 11.517, 0.274], [7.106, 9.302, 7.35], [13.941, 9.337, 9.09], [5.323, 2.525, 6.358], [7.539, 13.158, 6.466], [11.94, 5.256, 6.913], [13.091, 5.624, 3.79], [2.778, 10.093, 1.192], [1.466, 2.464, 6.584], [1.819, 11.949, 3.825], [1.65, 6.546, 7.166]]}}, "run_times": ["melt and quench on a learned NEP in LAMMPS, and an anneal on PET-MAD-S 1.6, 6 runs (100 atoms): 791 to 1,553 s each on 4 vCPUs (AMD EPYC).", "r²SCAN+rVV10 relaxation in VASP, 6 runs (100 atoms): 413 to 3,559 s each on 16 vCPUs (AMD EPYC).", "r²SCAN response to a field in VASP, 4 runs (100 atoms): 1,099 to 2,267 s each on 16 vCPUs (AMD EPYC, Intel Xeon).", "r²SCAN+rVV10 force constants in VASP, 4 runs (100 atoms): 463 to 711 s each on 16 vCPUs (AMD EPYC).", "r²SCAN+rVV10 elastic constants in VASP, 6 runs (100 atoms): 854 to 1,488 s each on 16 vCPUs (AMD EPYC, Intel Xeon).", "HSE06 levels in VASP, 4 runs (100 atoms): 123 to 254 s each on 16 vCPUs (AMD EPYC).", "r²SCAN optical spectrum in VASP, 4 runs (100 atoms): 402 to 1,137 s each on 16 vCPUs (AMD EPYC, Intel Xeon)."]}